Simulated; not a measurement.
{"formula": "Sr2GeSe4", "space_group": "Ama2", "property": "point defect", "of": {"defect": "Li on Sr's site", "site": ["Sr", "4b", 0.25, 0.1921, 0.4456]}, "method": {"name": "HSE06 supercell at one k-point, with the atoms held where r²SCAN+rVV10 left them after a search in PBEsol, and corrected for its size", "program": "VASP 6.6.1, with our DFT code for the band gap and the permittivities, and pydefect 0.10.1 for the correction", "known_error": "Only two deep acceptors' levels were checked, which were 0.06 and 0.13 eV deeper than measured; it binds localised holes less deeply than our study in r²SCAN, by up to 2 eV in the widest gaps."}, "notes": ["Charges from +1 to −1 were calculated, in a supercell of 56 atoms whose images lie 12.7 Å apart. There, at one mean-value k-point, away from Γ, VASP relaxed eleven defect structures with PBEsol, and then, with r²SCAN+rVV10, the best at each charge that the defect held. A relaxation stops, often at its first step in the second functional, once it is predicted to gain under 4 meV more in the first or 8 meV in the second, and that gain is counted. One that runs out of steps may have up to 50 meV left. The size correction (after Kumagai and Oba) uses a static permittivity of 10.8 to 11.2 by axis. Of two sites it is on the one that is lowest at a charge of −1, by 0.09 eV in PBEsol. Its other charges were started only there, and on another site its levels may differ.", "This Li has no valence electron left to give once the defect's charge is −1, so at +1 the further holes are on the host's atoms. Only the nearest neighbours are listed, so longer bonds may be left out.", "The remaining notes are on the crystal's structure and ground state.", "The gap in r²SCAN+rVV10 is typically 20 to 30% too narrow, by our tests."], "caution": "Some of these results are doubtful; see the notes after them.", "structure": {"cell": {"a": 10.277, "b": 10.537, "c": 7.426}, "sites": [["Sr", "4a", 0, 0, 0], ["Sr", "4b", 0.25, 0.1921, 0.4456], ["Ge", "4b", 0.25, 0.2749, 0.9635], ["Se", "4b", 0.25, 0.0763, 0.8119], ["Se", "4b", 0.25, 0.4312, 0.7342], ["Se", "8c", 0.0605, 0.2828, 0.1435]], "relaxed_in": "r²SCAN+rVV10", "starting_structure": "a measured one from the Crystallography Open Database"}, "values": {"host_band_gap_eV": 2.7, "stable_charges": null, "transition_levels": [{"charges": "+1/0", "above_valence_band_eV": null, "below_conduction_band_eV": null}, {"charges": "0/-1", "above_valence_band_eV": null, "below_conduction_band_eV": null}]}, "ground_state": {"method": "r²SCAN+rVV10", "program": "our DFT code", "energy_above_hull_meV_per_atom": 0, "magnetic_order": "none"}, "notes_on_the_results": {"notes": ["VASP then ran HSE06 on three of the defect's structures and on the perfect cell, with the atoms held. Those are the states that were stable in r²SCAN or might become so, and the hybrid hasn't tested any other charge. The valence-band top is the perfect cell's highest level, moved by r²SCAN's step from its k-point to the true top, and the gap of 2.7 eV is HSE06's by our DFT code.", "As the Fermi level rises through the gap, the defect's charge seems to go from +1 to 0, then −1. (+1/0) isn't settled: at a charge of 0, the study in r²SCAN, with self-interaction taken out, traps its hole, and the hybrid binds it less than that study does, and by under 0.6 eV if at all, on a structure from that study. The charge of +1 may not be stable at all, since the state at a charge of 0 may lie lower. (0/−1) isn't settled: at a charge of 0, the study in r²SCAN, with self-interaction taken out, traps its hole, and the hybrid binds it less than that study does, and by under 0.6 eV if at all, on a structure from that study. Whatever that state's energy, the charges +1 and −1 cross 0.29 eV above the valence-band top and 2.41 eV below the conduction-band bottom, so the acceptor level is at least that deep.", "Counting from the valence-band top, the study from r²SCAN+rVV10's energies, in the same gap, has (0/−1) at 0.63 eV. That study's energy at a charge of 0 isn't plain r²SCAN's, whose self-interaction tends to spread a carrier. The trapped hole's energy is taken from its orbital, as calculated in the same structure without that carrier.", "At a charge of −1, it has 4 Se at 2.69 to 2.76 Å, where Sr had 7 Se at 2.98 to 3.52 Å (of which 3 Se are now 4.23 to 4.72 Å away), and lies 1.2 Å off the site. At a charge of +1, it has 5 Se at 2.58 to 2.96 Å and 1 Ge at 3.06 Å, where Sr had 7 Se at 2.98 to 3.52 Å (of which 2 Se are now 4.07 to 4.13 Å away), and lies 0.7 Å off the site, and one Se atom has moved 1.0 Å towards the defect's site, and two Se have formed a bond of 2.52 Å.", "With self-interaction taken out, the study in r²SCAN traps a hole 0.63 eV from the valence-band top, at a charge of 0. Methods can differ by half an eV or more on such a carrier, even on one structure.", "These further numbers aren't settled. A state at a charge of 0 isn't counted, since a carrier is bound less than in r²SCAN with its self-interaction taken out. If it is counted, then by HSE06's own states, at +1, 0 and −1, (+1/0) lies 0.25 eV above the valence-band top, and (0/−1) lies 0.33 eV above the valence-band top.", "No starting structure put a second hole into the first one's distortion, so a state with two may lie lower than any here, which would deepen its level or add one.", "HSE06 often makes so wide a gap too narrow, by a few tenths of an eV or, in the widest, by over 2 eV, so levels may lie further from one edge or both than is given, and one just inside the true gap may be missed."]}, "run_times": {"this_property": ["Our DFT code, r²SCAN single point, 2 runs (14 atoms): 21 s (32 k-points) and 46 s (96 k-points) on 4 vCPUs (Intel Xeon Platinum 8488C).", "Our DFT code, r²SCAN single point with band energies (14 atoms, 32 k-points, bands at 54 k-points): 19 s on 16 vCPUs (AMD EPYC).", "Our DFT code, r²SCAN single point with band energies, 2 runs (14 atoms): 19 s (32 k-points, bands at 8 k-points) and 31 s (63 k-points, bands at 4 k-points) on 4 vCPUs (AMD EPYC).", "Our DFT code, HSE06 single point with band energies (14 atoms, 32 k-points, bands at 1 k-point): 2.8 min on 16 vCPUs (AMD EPYC).", "Our DFT code, r²SCAN DFPT Γ-point phonons, permittivity and Born charges with their ground state (14 atoms, 48 k-points, further k-points of its own for the field's response): 1.7 min on 16 vCPUs (AMD EPYC).", "pydefect, finite-size charge corrections, 28 runs: 2 to 4 s each on 4 vCPUs, summing to 75 s.", "Its runs, timed or not, include those on the perfect crystal, and the semilocal search for the defect's structures."]}}